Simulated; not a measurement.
{"formula": "Rb4PaNp3S8", "space_group": "R-3m", "property": "relaxed structure and formation energy", "method": {"name": "r²SCAN+rVV10", "program": "dft", "known_error": "On compounds of Pa to Cm in our tests, with or without rVV10, it missed over 50 measured formation enthalpies by 0.07 to 0.08 eV per atom and 147 volumes by 2.2% on average."}, "notes": ["A learned potential took the relaxation's first steps, and DFT finished it. No distortion of lower symmetry was looked for, except any that an order of spins or orbitals brings, so the crystal may be unstable against one.", "The values with spin–orbit coupling rest on a further run, with no atom moved and the spins started along c. All the others leave it out. With Pa to Cm we haven't tested the coupling's effect on the formation energy against measurement, and it can differ much between functionals and between programs.", "The hull is built from a list of measured and predicted phases of these elements, in the same method. Most of those were relaxed by a learned potential and then loosely by DFT, which in a few left the potential's cell as it was.", "In our tests the cohesive energies of Th to Cm missed by up to 1 eV per atom.", "The states at the Fermi level are averaged over about 0.1 eV.", "A label such as Rb1 counts that element's sites, in the structure's order.", "The formation energy is relative to bcc Rb, tetragonal Pa, α-Np and orthorhombic S₈.", "Our list of phases has no other structure of this formula, so none was compared.", "Few compounds of Pa have been made, so a missing competing phase is likelier than usual.", "A partly filled 5f shell has several states in r²SCAN, and a calculation can end in one that is up to 0.1 eV per atom above the lowest, with another gap and another ranking of the magnetic orders.", "The moments on protactinium and neptunium are the spins alone, without the orbital moment, which opposes the spin and is usually as large or larger. The real moments on protactinium and neptunium, and their order, may be quite different, or they may vanish.", "Protactinium and neptunium have no stable isotopes, so this crystal is radioactive.", "r²SCAN+rVV10 can give a metal moments that are too large, or that the real one lacks, and can choose the wrong order."], "caution": "Some of these results are doubtful; see the notes after them.", "values": {"formation_energy_eV_per_atom": -1.869, "energy_above_hull_meV_per_atom": 13, "cohesive_energy_eV_per_atom": 4.97, "band_gap_eV": 0.0, "states_at_fermi_level_per_eV_per_atom": 0.29, "unenhanced_sommerfeld_coefficient_mJ_per_K2_per_mol_of_atoms": 0.68, "density_g_per_cm3": 5.69, "volume_Å3_per_atom": 28.09, "magnetic_order": "ferromagnetic", "kind_of_order_is_decided_in_this_method": false, "net_moment_μB_per_formula_unit": 14.0, "formation_energy_with_spin_orbit_eV_per_atom": -1.808, "band_gap_with_spin_orbit_eV": 0.0, "states_at_fermi_level_with_spin_orbit_per_eV_per_atom": 0.46, "dimensions_of_bonding": 3, "is_polar": false, "nearest_neighbours_Å": {"Pa–S": 2.78, "Np–S": 2.82, "Rb–S": 3.3}, "neighbours": {"Rb1": "6 S at 3.35 Å [RbS₆ octahedron, angles 78 to 102°]", "Rb2": "6 S (4 at 3.30 and 2 at 3.31 Å) [RbS₆ octahedron, angles 75 to 105°]", "Pa": "6 S at 2.78 Å [PaS₆ octahedron, angles 87 to 93°]", "Np": "6 S (2 at 2.82 and 4 at 2.84 Å) [NpS₆ octahedron, angles 85 to 95°]", "S1": "3 Np at 2.82 Å and 3 Rb at 3.31 Å", "S2": "1 Pa at 2.78 Å, 2 Np at 2.84 Å and 3 Rb (2 at 3.30 and 1 at 3.35 Å)"}, "lowest_mixture_of_other_formulas": [{"formula": "RbNpS2", "space_group": "R-3m", "share_of_atoms": 0.75, "formation_energy_eV_per_atom": -1.922, "structure_is_from": "Alexandria"}, {"formula": "Rb2PaS3", "space_group": "C2/m", "share_of_atoms": 0.188, "formation_energy_eV_per_atom": -1.767, "structure_is_from": "Alexandria"}, {"formula": "PaS", "space_group": "Fm-3m", "share_of_atoms": 0.062, "formation_energy_eV_per_atom": -1.753, "structure_is_by_analogy": true}], "energy_above_that_mixture_meV_per_atom": 13}, "structure": {"cell": {"a": 8.234, "c": 22.964}, "sites": [["Rb", "3a", 0, 0, 0], ["Rb", "9e", 0.5, 0, 0], ["Pa", "3b", 0, 0, 0.5], ["Np", "9d", 0.5, 0, 0.5], ["S", "6c", 0, 0, 0.2331], ["S", "18h", 0.1634, 0.8366, 0.5661]], "relaxed_in": "r²SCAN+rVV10", "before_relaxation": {"source": "a calculated one from the Alexandria database", "space_group": "R-3m", "cell": {"a": 8.195, "c": 23.137}, "sites": [["Rb", "3a", 0, 0, 0], ["Rb", "9e", 0.5, 0, 0], ["Pa", "3b", 0, 0, 0.5], ["Np", "9d", 0.5, 0, 0.5], ["S", "6c", 0, 0, 0.2302], ["S", "18h", 0.164, 0.836, 0.5643]]}}, "notes_on_the_results": {"notes": ["Through its 6 S, Pa shares edges with 6 Np. Through its 6 S, Np shares edges with 2 Pa and 4 Np. That count leaves out Rb.", "The magnetic order is undecided, since the lowest states are too close to rank with confidence.", "Its Fermi level lies about 0.3 eV above a gap of about 0.5 eV, with 2 electrons between them for every 16 atoms. r²SCAN puts the filled 5f levels of protactinium and neptunium too high and the empty ones too low, which can close a gap, and then makes its magnetic order unreliable."]}, "run_times": {"relaxation_and_ground_state": ["The learned potential PET-OMat, first guess at the structure, which DFT may not use (16 atoms): 8 s on 4 vCPUs (AMD EPYC).", "r²SCAN+rVV10 single point (16 atoms, 25 k-points, spin-polarised): 3.3 min on 4 vCPUs (Intel Xeon).", "r²SCAN+rVV10 single point, 17 runs (spin-polarised): from 34 s (16 atoms, 108 k-points, light settings) to 44 min (64 atoms, 64 k-points, light settings) on 16 vCPUs, summing to 2.2 h.", "r²SCAN+rVV10 single point, 3 runs (spin-polarised): from 24 min (64 atoms, 64 k-points, light settings) to 4.0 h (64 atoms, 128 k-points) on 32 vCPUs (Intel Xeon), summing to 5.5 h.", "r²SCAN+rVV10 relaxation (16 atoms, 108 k-points, spin-polarised, 6 steps): 6.0 min on 16 vCPUs (Intel Xeon).", "r²SCAN+rVV10 relaxation, 2 runs (spin-polarised, 5 steps): 49 min (32 atoms, 50 k-points) and 1.7 h (64 atoms, 25 k-points) on 32 vCPUs (Intel Xeon).", "r²SCAN+rVV10 relaxation, with its SCF unconverged, 2 runs (spin-polarised): 13 min (32 atoms, 50 k-points) and 15 min (64 atoms, 25 k-points) on 16 vCPUs (Intel Xeon).", "r²SCAN+rVV10 single point, with its SCF unconverged (64 atoms, 128 k-points, spin-polarised): 35 min on 32 vCPUs (Intel Xeon).", "r²SCAN+rVV10 single point, with its SCF unconverged (32 atoms, 256 k-points, spin-polarised): 47 min on 16 vCPUs (Intel Xeon).", "r²SCAN+rVV10 single point with band energies, 2 runs (16 atoms, 8×8×8 k-mesh, spin-polarised): 4.8 min (bands at 3 k-points) and 4.8 min (bands at 65 k-points) on 16 vCPUs (Intel Xeon).", "r²SCAN+rVV10 single point with density of states (16 atoms, 50 k-points, 400-point k-mesh for the density of states, spin-polarised): 83 s on 16 vCPUs (Intel Xeon).", "r²SCAN+rVV10+SOC single point with density of states (16 atoms, 50 k-points, 400-point k-mesh for the density of states): 7.0 min on 16 vCPUs (Intel Xeon).", "Together these used 337 vCPU-hours."]}}